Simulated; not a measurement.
{"formula": "CoGaGe", "space_group": "P4/nmm", "property": "core-level shift in X-ray photoemission", "of": {"line": "Co 2p", "reference": "CoTe₂, in space group 164"}, "method": {"name": "r²SCAN without spin–orbit coupling, with a core electron lifted to the Fermi level on one atom in a supercell of 48 atoms, and the valence electrons relaxed (ΔSCF). Our own script subtracts the reference crystal's result", "program": "VASP 6.6.1", "known_error": "Our only tests on magnets were ten lines of Fe, Co, Ni, NiO, Co₃Sn₂S₂, CuBi₂O₄ and VN (to which r²SCAN gives moments), of which divalent Cu's lay 1.5 eV below the measured one, and the others from 0.7 below to 0.4 above, while in ionic oxides without moments most lines were about 1 eV too high."}, "notes": ["A positive shift is a higher binding energy than the reference's. The initial-state part is from the level's depth in the ground state, and the screening part is positive where the hole is screened less well than in the reference. Satellites, vibrations and surfaces are left out.", "The level's depth is from the crystal's own cell, and the screening part from two runs of the supercell with the same settings, with the hole and without. There the hole's atom is a species of its own, and the others may have softer PAW files.", "The reference was calculated at its structure as relaxed in r²SCAN+rVV10.", "The remaining notes are on the crystal's structure and ground state.", "r²SCAN can give a metal moments that are too large, or that the real one lacks, and can choose the wrong order."], "caution": "Some of these results are doubtful; see the notes after them.", "structure": {"origin_choice": 2, "cell": {"a": 3.959, "c": 5.433}, "sites": [["Co", "2a", 0.75, 0.25, 0], ["Ga", "2c", 0.25, 0.25, 0.279], ["Ge", "2c", 0.25, 0.25, 0.7369]], "relaxed_in": "r²SCAN", "starting_structure": "a guess, made by putting other elements into another crystal's structure, and relaxing or resizing it with learned potentials"}, "values": {"binding_energy_from_the_fermi_level_eV": 778.15, "binding_energy_shift_eV": 0.09, "initial_state_part_eV": 0.19, "screening_part_eV": -0.1, "counted_from": "the Fermi level", "reference_counted_from": "the Fermi level"}, "ground_state": {"method": "r²SCAN", "program": "our DFT code", "energy_above_hull_meV_per_atom": 0, "magnetic_order": "antiferromagnetic", "kind_of_order_is_decided_in_this_method": false}, "notes_on_the_results": {"notes": ["The spins were started in the crystal's antiferromagnetic order. The reference, CoTe₂, is calculated with no moments allowed, so any shift includes what the moments themselves do. The calculated moment on Co, if it is real, would split the line into a multiplet. That is left out, since the level is averaged over both spins, so a spectrum's tallest peak may lie elsewhere. The hole changes its atom's valence moment from 0.8 to 0.3 μB. A real line then has satellites, and this is the energy of its best screened part.", "The remaining notes are on the crystal's structure and ground state.", "Learned potentials relaxed some other structures of this formula and put them higher, and DFT didn't calculate them, so one may still be lower.", "The magnetic order is undecided, since the lowest states are too close to rank with confidence."]}, "run_times": {"this_property": ["VASP, r²SCAN ground state with its core levels, 2 runs: 1.9 min (3 atoms, 3,600 k-points) and 11 min (12 atoms, 486 k-points, spin-polarised) on 16 vCPUs (AMD EPYC).", "VASP, r²SCAN ΔSCF core-level binding energy from a ground state and a core-hole run, 2 runs: 15 min (48 atoms, 36 k-points, spin-polarised) and 18 min (54 atoms, 25 k-points) on 16 vCPUs.", "Together these used 12 vCPU-hours.", "Its runs, timed or not, include those on its reference."]}}